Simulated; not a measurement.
{"formula": "ZnMnF6", "space_group": "P-31c", "property": "magnetic ground state among collinear orders", "method": {"name": "r²SCAN+U (U = 1.7 eV on Mn)", "program": "dft", "known_error": "On oxides and halides with a U in our tests, it told rightly whether a magnet has a net moment or is an antiferromagnet in 158 of 184, missed measured ordered moments by 0.3 μB on average, and gave an order to 10 of 11 that really have none. Its competing phases and elements may have used any of our builds. Put on one zero, their energies agreed within 0.13 meV per atom in nine of ten, but about one magnetic run in fifty ended in another state."}, "notes": ["The moments are spins alone, and a site's is that within a sphere whose radius is about 0.4 of its atom's shortest bond.", "In our tests on five chlorides and bromides, the gap in r²SCAN with a U was up to 1.5 eV too narrow. We have tested no fluoride, whose gap may be several eV too narrow."], "caution": "Some of these results are doubtful; see the notes after them.", "structure": {"cell": {"a": 4.831, "c": 9.017}, "sites": [["Zn", "2c", "1/3", "2/3", 0.25], ["Mn", "2b", 0, 0, 0], ["F", "12i", 0.0167, 0.314, 0.1168]], "relaxed_in": "r²SCAN+U (U = 1.7 eV on Mn)", "starting_structure": "a calculated one from the Alexandria database"}, "values": {"magnetic_order": "ferromagnetic", "kind_of_order_is_decided_in_this_method": false, "net_moment_μB_per_formula_unit": 3.0, "magnetisation_T": 0.38, "site_moments_μB": {"Mn": 2.51}, "list_of_orders": [{"order": "parallel spins", "energy_meV_per_magnetic_atom": 0}, {"order": "spins opposed in half of the Mn–Mn pairs at 4.51 Å and none at 4.83 Å", "energy_meV_per_magnetic_atom": 0.3}, {"order": "spins opposed in all of the Mn–Mn pairs at 4.51 Å and none at 4.83 Å", "energy_meV_per_magnetic_atom": 0.7}, {"order": "spins opposed in none of the Mn–Mn pairs at 4.51 Å and 2/3 at 4.83 Å", "energy_meV_per_magnetic_atom": 0.8}]}, "measured": ["Measured on ZnMnF6 (phase not stated): saturation moment per atom 0.359 μB (4.2 K)."], "ground_state": {"method": "r²SCAN+U", "program": "dft", "energy_above_hull_meV_per_atom": 8}, "notes_on_the_results": {"notes": ["By their coarse meshes of k-points, the list's energies can be several meV off.", "The crystal lies 8 meV per atom above another structure of this formula, one from the Materials Project in space group R-3.", "The magnetic order is undecided, since the lowest states are too close to rank with confidence. One of them has opposed spins and no net moment, and the values are for another.", "This is the lowest state found from eight collinear starts. The list's distances and energies, per Mn, are from rougher runs with fewer k-points, on the structure relaxed from parallel spins. With the full k-points, and relaxed only where that promised a gain, the best other state of short period (spins opposed in all of the pairs at 4.51 Å and none at 4.83 Å) lies 0.7 meV per Mn higher. An order that turns over less often, as with two layers up and two down, or unevenly, as with one spin in four, lies closer to parallel spins, at +0.3 meV per Mn with the full k-points, but isn't counted as the best other state. The gap depends on the order: in r²SCAN+U and on the same k-points, another state, with opposed spins and no net moment, has a gap that is 0.14 eV wider. In the rougher runs, an opposed order at +0.7 meV per Mn has a gap in r²SCAN+U that is 0.21 eV wider than parallel spins'. The list leaves out further states, from +1.1 up."]}}